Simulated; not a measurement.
{"formula": "LaH2At", "space_group": "Pmmn", "property": "refractive index and optical absorption", "method": {"name": "r²SCAN with spin–orbit coupling, by independent particles, with the shift that would give HSE06's gap without the coupling, and without excitons, local fields or phonons", "program": "dft", "known_error": "In our tests it missed 15 measured gaps of compounds of Tl, Pb or Bi by 0.4 eV on average, mostly too low, and eight refractive indices were 4% too high."}, "notes": ["Each transition is smeared by 0.1 eV, which limits how well an onset is placed.", "r²SCAN misplaces the f levels of La, so the transitions from or to them are unreliable.", "The remaining notes are on the crystal's structure and ground state.", "Nearly all the compounds of At from which the hull is built are copies of like elements' compounds, so a missing competing phase is likelier than usual.", "Spin–orbit coupling, left out unless a result names it, is strong in At. In our r²SCAN tests it raised four astatides' formation energies by 0.2 eV per At atom, lowered KAtF₄'s by as much, and narrowed the astatides' gaps by up to 0.9 eV.", "The gap in r²SCAN is typically 20 to 30% too narrow, by our tests.", "With spin–orbit coupling a gap in r²SCAN is usually too narrow, so it needn't be nearer the real one than the gap without."], "structure": {"origin_choice": 2, "cell": {"a": 4.115, "b": 6.48, "c": 5.988}, "sites": [["La", "2a", 0.25, 0.25, 0.1123], ["H", "4e", 0.25, 0.5591, 0.9108], ["At", "2b", 0.25, 0.75, 0.3927]], "relaxed_in": "r²SCAN", "starting_structure": "a guess, made by putting other elements into another crystal's structure, with its cell estimated from like compounds, by learned potentials and a fit to DFT's volumes"}, "values": {"refractive_index_at_long_wavelengths": 2.7, "electronic_permittivity": 7.3, "refractive_index_at_589_nm": 3.03, "refractive_index_at_589_nm_by_polarisation": {"along a": 2.93, "along b": 2.98, "along c": 3.18}, "birefringence_at_long_wavelengths": 0.128, "birefringence_at_589_nm": 0.246, "abbe_number": null, "onset_of_direct_absorption_at_1_per_μm_eV": 2.58, "onset_above_band_gap_eV": 0.5, "onset_of_direct_absorption_at_10_per_μm_eV": 2.79, "direct_absorption_at_589_nm_per_μm": 0, "efficiency_of_an_ideal_solar_cell_0.5_μm_thick_by_direct_absorption_percent": 9.0}, "ground_state": {"method": "r²SCAN", "program": "dft", "energy_above_hull_meV_per_atom": 24, "magnetic_order": "none"}, "notes_on_the_results": {"notes": ["Every transition is moved up by 0.28 eV, which without the coupling would make the least direct gap 3.06 eV, as in HSE06. The coupling narrows r²SCAN's least direct gap by 0.57 eV, to 2.20 eV, which the shift makes 2.49 eV. It narrows r²SCAN's band gap by 0.70 eV, and the same change turns the 2.77 eV in HSE06 into 2.07 eV.", "Some polarisation reaches 1 per μm at 2.51 eV, and at 2.63 eV all of them do, a spread of 0.12 eV. By axis, it is first reached at 2.54 eV along a, 2.51 eV along b and 2.63 eV along c.", "Up to 9 eV, the mean ε₂, smoothed by 0.1 eV, has a peak of 12 at 4.1 eV.", "The mean index rises by 0.4317 from 656 to 486 nm, for an Abbe number of 4.7, which doesn't count, since the crystal absorbs at or near those wavelengths.", "Sunlight (AM1.5G) offers 13.0 mA/cm² above the band gap of 2.07 eV, of which a film 500 nm thick on a mirror, with no reflection at its front, absorbs 5.6 by direct transitions. With only the radiative loss of a perfect absorber with that gap, a film's efficiency would be 9.0%. With so indirect a gap a real film also absorbs with a phonon's help, as silicon does, and could be far more efficient.", "Without the coupling, by the same functional and shift, absorption would reach 1 per μm at 3.06 eV, which is 0.29 eV above its band gap of 2.77 eV; the spread between polarisations would be 0.13 eV; the index at 589 nm would be 2.87; the Abbe number would be 8.2; a film's efficiency would be 3.5%."]}, "run_times": {"this_property": ["r²SCAN single point (8 atoms, 60 k-points): 4 s on 4 vCPUs (Intel Xeon).", "HSE06 single point with band energies (8 atoms, 64 k-points, bands at 6 k-points): 20 s on 16 vCPUs (Intel Xeon).", "r²SCAN+SOC single point with band energies (8 atoms, 60 k-points, with a search for the band edges over many further k-points): 81 s on 16 vCPUs (Intel Xeon).", "r²SCAN+SOC single point with independent-particle optics (8 atoms, 128 k-points, 8,192-point k-mesh for the optics, 112 empty bands): 18 min on 32 vCPUs (Intel Xeon).", "r²SCAN single point with independent-particle optics (8 atoms, 128 k-points, 8,192-point k-mesh for the optics, 56 empty bands): 2.6 min on 16 vCPUs (Intel Xeon).", "r²SCAN single point with independent-particle optics (8 atoms, 120 k-points, 56 empty bands, k·p interpolation between the k-points): 2.6 min on 4 vCPUs (Intel Xeon).", "Together these used 11 vCPU-hours."]}}